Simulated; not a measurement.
{"formula": "Ca8InSn2", "space_group": "C2/m", "property": "Mössbauer parameters", "of": {"nucleus": "119Sn"}, "method": {"name": "r²SCAN", "program": "dft", "known_error": "In our tests its isomer shifts missed 27 measured ones by 0.12 mm/s on average, and its splittings were typically a quarter off, and too large for tin(II)."}, "notes": ["The parameters are for atoms at rest. Velocities are for the γ ray of 23.87 keV. The splitting has the sign of eQVzz, for the excited level's tabulated quadrupole moment Q of −132 mb (Stone, IAEA, INDC(NDS)-0833, 2021).", "The hyperfine field rests on the calculated magnetic order, leaves out its orbital and dipolar parts, and isn't given as a value. At Sb in Pd₂MnSb it was 15% too large (Phys. Rev. C 13, OSTI 7362589).", "The isomer shift is against CaSnO₃ or SnO₂, from the density at the nucleus by a straight line that is fitted to the measured shifts of 27 sites. How well it ranks similar crystals hasn't been tested.", "Spin–orbit coupling is left out, which can move the gradients at and beside In and Sn. In our tests it moved some heavy elements' by next to nothing, and Bi's in Bi₂Se₃ by over half.", "The gradients are those of the magnetic state, whose order, uneven filling of the orbitals or slight distortion can give a site a gradient or an asymmetry that the structure's symmetry forbids.", "Where the asymmetry is near 1, the signs and Vzz's axis say little."], "caution": "The crystal's structure or ground state is in some doubt; see the notes after the results.", "structure": {"cell": {"a": 19.229, "b": 5.352, "c": 7.479, "beta": 107.03}, "sites": [["Ca", "4i", 0.0955, 0, 0.4474], ["Ca", "4i", 0.1614, 0, 0.9511], ["Ca", "4i", 0.2978, 0, 0.7047], ["Ca", "4i", 0.4717, 0, 0.2163], ["In", "2a", 0, 0, 0], ["Sn", "4i", 0.3105, 0, 0.2906]], "relaxed_in": "r²SCAN", "starting_structure": "a calculated one from the Alexandria database"}, "values": {"sites": {"Sn": {"isomer_shift_mm_per_s": 1.84, "quadrupole_splitting_mm_per_s": 0.3, "Vzz_1e21_V_per_m2": 3.2, "asymmetry": 0.97, "contact_hyperfine_field_T": null}}}, "ground_state": {"method": "r²SCAN", "program": "dft", "energy_above_hull_meV_per_atom": 63, "magnetic_order": "ferromagnetic"}, "notes_on_the_results": {"notes": ["At Sn the asymmetry is so near 1 that the quadrupole splitting and Vzz have no sign.", "At Sn the calculation gives a contact hyperfine field of +12.0 T, counted as positive along the crystal's net spin moment.", "By Löwdin's projections, Sn's valence shell holds 1.46 s and 3.69 p electrons, of which the p orbital along the axis of Vzz holds 1.25 electrons, and the two across it 1.22 each on average. These counts move charge from anions to cations, so they compare only between sites with like neighbours, and to about 0.03 electron. In our tests an imbalance of under 0.2 electron followed the gradient poorly. In a few test crystals an s electron was worth about +3.6 mm/s of shift, and a p electron −0.4.", "The remaining notes are on the crystal's structure and ground state.", "DFT often gives a metal weak moments that the real one lacks, so this one's may not be real."]}, "run_times": {"this_property": ["r²SCAN single point with electric field gradients, 2 runs (11 atoms, spin-polarised): 50 s (240 k-points) and 1.9 min (576 k-points) on 16 vCPUs (AMD EPYC).", "r²SCAN single point (11 atoms, 243 k-points, spin-polarised): 61 s on 16 vCPUs (AMD EPYC).", "Together these used 60 vCPU-minutes."]}}